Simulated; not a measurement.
{"formula": "YMgAl3", "space_group": "Cmcm", "property": "relaxed structure and formation energy", "method": {"name": "r²SCAN", "program": "dft", "known_error": "On alloys and other crystals with few anions or none in our tests, it missed measured formation enthalpies by 0.05 eV per atom and volumes by 1.5% on average. Its competing phases and elements may have used any of our builds. Put on one zero, their energies agreed within 0.13 meV per atom in nine of ten, but about one magnetic run in fifty ended in another state."}, "notes": ["A learned potential took the relaxation's first steps, and DFT finished it. No distortion of lower symmetry was looked for, except any that an order of spins or orbitals brings, so the crystal may be unstable against one.", "The hull is built from a list of measured and predicted phases of these elements, in the same method. Most of those were relaxed by a learned potential and then loosely by DFT, which in a few left the potential's cell as it was.", "In our tests the cohesive energies of 22 transition metals missed by 0.4 eV per atom on average, and a compound carries its elements' errors in proportion.", "The states at the Fermi level are averaged over about 0.1 eV.", "A label such as Al1 counts that element's sites, in the structure's order.", "The formation energy is relative to hcp Y (ferromagnetic in r²SCAN, unlike the real metal; the moments lower that metal by about 40 meV per Y atom), hcp Mg and fcc Al.", "Our list of phases has no other structure of this formula, so none was compared."], "values": {"formation_energy_eV_per_atom": -0.293, "energy_above_hull_meV_per_atom": 82, "cohesive_energy_eV_per_atom": 3.61, "band_gap_eV": 0.0, "states_at_fermi_level_per_eV_per_atom": 0.28, "unenhanced_sommerfeld_coefficient_mJ_per_K2_per_mol_of_atoms": 0.67, "density_g_per_cm3": 3.12, "volume_Å3_per_atom": 20.63, "magnetic_order": "none", "dimensions_of_bonding": 3, "is_polar": false, "nearest_neighbours_Å": {"Al–Al": 2.6, "Mg–Al": 2.86, "Y–Al": 3.12}, "neighbours": {"Y": "12 Al at 3.12 to 3.25 Å and 2 Y at 3.47 Å", "Mg": "7 Al (1 at 2.86, 2 at 2.97 and 4 at 3.00 Å) and 6 Mg (4 at 3.39 and 2 at 3.47 Å)", "Al1": "3 Al at 2.65 Å, 2 Mg at 2.97 Å and 4 Y at 3.13 Å", "Al2": "3 Al (2 at 2.60 and 1 at 2.65 Å) and 6 Y (4 at 3.12 and 2 at 3.16 Å)", "Al3": "2 Al at 2.65 Å, 5 Mg (1 at 2.86 and 4 at 3.00 Å) and 2 Y at 3.25 Å"}, "lowest_mixture_of_other_formulas": [{"formula": "YAl3", "space_group": "P6_3/mmc", "share_of_atoms": 0.8, "formation_energy_eV_per_atom": -0.468, "structure_is_from": "the Materials Project"}, {"formula": "Mg", "share_of_atoms": 0.2}], "energy_above_that_mixture_meV_per_atom": 82}, "structure": {"cell": {"a": 3.472, "b": 26.588, "c": 4.471}, "sites": [["Y", "4c", 0, 0.0744, 0.25], ["Mg", "4c", 0, 0.7851, 0.25], ["Al", "4c", 0, 0.3756, 0.25], ["Al", "4c", 0, 0.4752, 0.25], ["Al", "4c", 0, 0.6776, 0.25]], "relaxed_in": "r²SCAN", "before_relaxation": {"source": "a calculated one from the Alexandria database", "space_group": "Cmcm", "cell": {"a": 3.419, "b": 26.788, "c": 4.527}, "sites": [["Y", "4c", 0, 0.0742, 0.25], ["Mg", "4c", 0, 0.784, 0.25], ["Al", "4c", 0, 0.3757, 0.25], ["Al", "4c", 0, 0.4753, 0.25], ["Al", "4c", 0, 0.6773, 0.25]]}}, "notes_on_the_results": {"notes": ["No lower state came from starting with parallel or opposed spins."]}, "run_times": {"relaxation_and_ground_state": ["The learned potential PET-MAD, first guess at the structure, which DFT may not use (10 atoms): 12 s on 4 vCPUs (AMD EPYC).", "r²SCAN single point, 6 runs (10 atoms): from 7 s (200 k-points, light settings) to 32 s (160 k-points, spin-polarised, light settings) on 4 vCPUs (Intel Xeon), summing to 1.8 min.", "r²SCAN single point, 5 runs: from 8 s (10 atoms, 540 k-points) to 31 s (20 atoms, 100 k-points, spin-polarised, light settings) on 16 vCPUs, summing to 72 s.", "r²SCAN relaxation, 2 runs (10 atoms, 5 steps): 7 s (540 k-points) and 8 s (336 k-points) on 16 vCPUs (AMD EPYC).", "r²SCAN single point with band energies (10 atoms, 405 k-points, bands at 239 k-points): 8 s on 16 vCPUs (AMD EPYC).", "Together these used 33 vCPU-minutes."]}}